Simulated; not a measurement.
{"kind": "a ferroelectric domain wall's energy and its barrier to moving", "material": "CdS", "phase": "wurtzite (P6₃mc), whose non-polar parent has flat hexagonal layers. That phase is assumed, and needn't be the stable one, nor switch in practice", "condition": "a bulk crystal strained across its polar axis, by +3% in both directions, with c relaxed, as in a film", "wall": "180° wall on (31-40), an IDB* with a kink every 3½ cells, whose step moves those kinks", "method": "Plane-wave PAW DFT at 0 K, with no applied field and no zero-point energy, in our DFT code, whose builds are named with the runs below. The main method is r²SCAN+rVV10, on whose forces the structures were relaxed. The periodic cell has 140 sites and two walls, and is 36 Å long. Its first two vectors are the single domain's, and its third was free, under that domain's own stress, so that the energies are enthalpies. The two domains were joined at a plane and relaxed, from 3 starts. The learned potential PET-MAD then relaxed 15 shaken or shifted copies of one wall, and DFT tried 1 of the other forms that it found. The step is a climbing elastic band of 7 images, on which one wall moves by 1.03 Å to its next like place, everywhere at once. PET-MAD relaxed 4 starting paths, and DFT 2 of them, with steps that the potential proposed. All that was done again in r²SCAN and PBEsol, each from its own relaxed crystal. The values in LDA and HSE06 are single points on the main method's structures, stretched to each one's own lattice, which tend to agree better than separate relaxations would. Our DFT code's energies are on a 3×2×1 k-mesh through Γ, where the relaxations had it shifted, at a cutoff of 390 eV (300 in HSE06). Its search for lower electronic states was on for each of those points, which were closed shells, without spin. A real wall moves far more easily, by small nuclei and with the help of heat.", "numerical_checks": "In a few early wurtzites and PbTiO₃, VASP's wall energies and barriers on the same structures lay within 3% of these. In 19 walls a search three times as wide changed no energy by over 0.1%, and lowered no barrier by over 3.4 mJ/m² (7%). In short cells of 17 wurtzites and PbTiO₃ the RPA's wall energies lay 3 to 14% over r²SCAN's, and its barriers within 9%. In AgI, CuI and CuBr its energies were 25 to 290% higher, and its barriers up to 41%. In nine fluorites its energies lay within 3%, but for the Pbca wall's, which were about 10 mJ/m² (35 to 71%) lower, and its barriers were up to 54% higher. In longer cells GaN's values moved by under 1%, and the energy and barrier of PbTiO₃'s 90° wall by 1.5 and 11%.", "series": ["The 180° wall on (31-40), an IDB* with a kink every 3½ cells, whose step moves those kinks, in bulk CdS that is strained across its polar axis, changing the biaxial strain"], "lab_check": "No measured barrier or binding energy was found, nor any directly measured wall energy, so those are unchecked. The main method met five of six marks on walls' structure and gap, which were set beforehand. At GaN's (10-10) wall one domain's Ga layers lie 7.5 pm along c from the other's N layers, against a measured 8 ± 1 (7% less), and the wall expands by 4.7 pm, against 0 ± 4, which is the miss (1.7% of the planes' spacing; Labat et al., doi:10.1021/acsnano.5b03857). That plane is lower than (11-20), as is seen. The gap there is unchanged within 0.4%, where luminescence suggests a fall of 0.55% (arXiv:1607.04036). That met its mark only barely, so small changes of a gap shouldn't be trusted. In GaN with 31% Sc, the steps between facing columns are 2% larger for the metals, and 15% smaller for N, than those imaged in a film that its authors modelled at that share (arXiv:2312.08645).", "wall_energy_mJ_per_m2": {"r²SCAN+rVV10": 99.3, "r²SCAN": 88.1, "PBEsol": 88.2, "LDA": 105.1, "HSE06": 81.3}, "barrier_to_one_step_mJ_per_m2": {"r²SCAN+rVV10": 31.8, "r²SCAN": 32.5, "PBEsol": 35.1, "LDA": 37.8, "HSE06": 34.1}, "agreement": "The methods agree on the sign of the wall's energy, and span 23% of the largest value. The methods agree on the sign of the barrier, and span 16% of the largest value.", "frame": "The wall lies in the xy plane, with the domain A above it and B below, and a step moves it upwards, so that B grows. From the non-polar parent, A's cations are shifted against its anions towards +x, and B's towards −x, and at a 90° wall both towards +z as well. A row is a line of atoms along x.", "in_r²SCAN+rVV10": {"single_domain": {"lattice_Å": {"a": 4.268, "c": 6.525}, "tensile_stress_GPa": {"a": 2.6, "c": 0.0}, "change_of_polarisation_as_the_wall_passes_by_Berry_phases_µC_per_cm2": 93.7}, "expansion_across_the_wall_pm": 10, "offset_of_A's_cation_lattice_from_B's_along_x_and_y_pm": [92, 0], "rows_across_the_wall": {"columns": "element, height above the wall (Å), shift along x (Å) from the middle of its three anions in the basal plane and the two along c", "rows": ["Cd -8.4 -0.705", "Cd -8.0 -0.705", "Cd -7.3 -0.705", "Cd -7.0 -0.703", "Cd -6.3 -0.708", "Cd -6.0 -0.703", "Cd -5.3 -0.711", "Cd -5.0 -0.706", "Cd -4.3 -0.710", "Cd -3.9 -0.695", "Cd -3.2 -0.699", "Cd -2.9 -0.683", "Cd -2.2 -0.598", "Cd -1.9 -0.685", "Cd -1.2 -0.599", "Cd -0.9 -0.581", "Cd -0.2 -0.586", "Cd 0.2 0.586", "Cd 0.9 0.581", "Cd 1.2 0.599", "Cd 1.9 0.685", "Cd 2.2 0.598", "Cd 2.9 0.683", "Cd 3.2 0.699", "Cd 3.9 0.695", "Cd 4.3 0.710", "Cd 5.0 0.706", "Cd 5.3 0.711", "Cd 6.0 0.702", "Cd 6.3 0.708", "Cd 7.0 0.703", "Cd 7.3 0.705", "Cd 8.0 0.705", "Cd 8.4 0.705"]}, "bonds_and_charges": {"about": "An ion's neighbours are the counter-ions within 1.27 times the mean of its three shortest bonds.", "in_a_domain": {"Cd": {"ions_by_number_of_neighbours": {"4": 2}, "shortest_mean_longest_bond_Å": [2.557, 2.562, 2.563], "least_and_most_Bader_charge": [0.95, 0.95]}, "S": {"least_and_most_Bader_charge": [-0.95, -0.95]}}, "within_2.9_Å_of_the_wall": {"Cd": {"ions_by_number_of_neighbours": {"4": 10}, "shortest_mean_longest_bond_Å": [2.536, 2.567, 2.601], "least_and_most_Bader_charge": [0.95, 0.95]}, "S": {"least_and_most_Bader_charge": [-0.96, -0.94]}}, "the_same_at_the_top_of_the_step": {"Cd": {"ions_by_number_of_neighbours": {"4": 11}, "shortest_mean_longest_bond_Å": [2.521, 2.576, 3.141], "least_and_most_Bader_charge": [0.95, 0.96]}, "S": {"least_and_most_Bader_charge": [-1.0, -0.94]}}}, "step": {"wall's_area_in_the_cell_Å2": 100.4, "images'_energies_meV": [0, 41, 157, 199, 158, 173, 200, 104, 0], "share_of_the_step's_dipole_by_formal_charges": [0.0, 0.07, 0.2, 0.32, 0.45, 0.58, 0.68, 0.86, 1.0], "furthest_move": "Cd, by 0.90 Å", "order": "The cell's 2 moving rows go one after another.", "field_that_would_tilt_every_image_below_the_start_to_first_order_MV_per_cm": 13.0}}, "in_r²SCAN": {"lattice_Å": {"a": 4.288, "c": 6.567}, "tensile_stress_GPa": {"a": 2.6, "c": 0.0}, "change_of_polarisation_as_the_wall_passes_by_Berry_phases_µC_per_cm2": 93.6}, "in_PBEsol": {"lattice_Å": {"a": 4.248, "c": 6.515}, "tensile_stress_GPa": {"a": 2.7, "c": 0.0}, "change_of_polarisation_as_the_wall_passes_by_Berry_phases_µC_per_cm2": 96.1}, "band_edges": {"about": "On the k-mesh, with the potentials lined up in the middles of the domains.", "r²SCAN+rVV10": {"gap_of_a_single_domain_eV": 1.512, "gap_of_the_cell_with_walls_eV": 1.512, "shifts_of_its_valence_and_conduction_edges_eV": [0.01, 0.01]}, "HSE06": {"gap_of_a_single_domain_eV": 2.051, "gap_of_the_cell_with_walls_eV": 2.05, "shifts_of_its_valence_and_conduction_edges_eV": [0.02, 0.02]}}, "structure_in_r²SCAN+rVV10": {"about": "The atoms within 5.5 Å of the plane where the domains were joined, in Å.", "cell": [[6.525, 0.0, 0.0], [0.0, 15.388, 0.0], [0.0, 8.881, 36.072]], "atoms": ["Cd 2.871 -1.319 -5.362", "S 0.316 -1.309 -5.328", "Cd -0.388 7.579 -5.000", "S 3.580 7.560 -5.004", "Cd 2.871 9.927 -4.329", "S 0.315 9.941 -4.300", "Cd -0.381 3.430 -3.962", "S 3.585 3.428 -3.994", "Cd 2.879 5.786 -3.288", "S 0.321 5.801 -3.293", "Cd -0.374 -0.711 -2.925", "S 3.589 -0.730 -2.971", "Cd 2.881 1.632 -2.334", "S 0.287 1.658 -2.250", "Cd -0.376 10.544 -1.897", "S 3.588 10.515 -1.938", "Cd 2.881 12.875 -1.295", "S 0.287 12.907 -1.212", "Cd -0.371 6.446 -0.925", "S 3.555 6.370 -0.897", "Cd 2.888 8.731 -0.255", "S 0.291 8.779 -0.180", "Cd 0.521 2.260 0.257", "S 3.119 2.212 0.182", "Cd 3.780 4.545 0.927", "S -0.145 4.622 0.899", "Cd 0.529 13.504 1.297", "S 3.122 13.472 1.215", "Cd 3.785 0.448 1.899", "S -0.179 0.476 1.941", "Cd 0.528 9.360 2.335", "S 3.122 9.334 2.252", "Cd 3.783 11.702 2.928", "S -0.180 11.722 2.974", "Cd 0.531 5.205 3.289", "S 3.088 5.190 3.295", "Cd 3.790 7.562 3.963", "S -0.176 7.563 3.995", "Cd 0.539 1.064 4.332", "S 3.094 1.050 4.302", "Cd 3.797 3.412 5.001", "S -0.171 3.431 5.005", "Cd 0.539 12.310 5.363", "S 3.094 12.300 5.332"]}, "run_times": ["r²SCAN+rVV10 relaxation of the unit cell in our DFT code, with starts or steps proposed by the learned potential PET-MAD, and its Berry phases, 2 runs (4 atoms): 26 to 83 s each on 8 vCPUs (AMD EPYC, Intel Xeon).", "r²SCAN+rVV10 relaxations and elastic bands of a clean wall in our DFT code, with starts or steps proposed by the learned potential PET-MAD (140 atoms): 3,935 s on 16 vCPUs (Intel Xeon).", "r²SCAN+rVV10 single points in our DFT code, with a search for lower electronic states (140 atoms): 234 s on 16 vCPUs (AMD EPYC).", "LDA relaxation of the unit cell in our DFT code, with starts or steps proposed by the learned potential PET-MAD, and its Berry phases, 2 runs (4 atoms): 25 to 34 s each on 8 vCPUs (AMD EPYC).", "LDA single points in our DFT code, with a search for lower electronic states (140 atoms): 339 s on 16 vCPUs (Intel Xeon).", "HSE06 relaxation of the unit cell in our DFT code, with starts or steps proposed by the learned potential PET-MAD, 2 runs (4 atoms): 28 to 45 s each on 8 vCPUs (AMD EPYC, Intel Xeon).", "HSE06 single points in our DFT code, with a search for lower electronic states (140 atoms): 69 s on one H100.", "r²SCAN relaxation of the unit cell in our DFT code, with starts or steps proposed by the learned potential PET-MAD, and its Berry phases, 2 runs (4 atoms): 71 to 82 s each on 8 vCPUs (Intel Xeon).", "r²SCAN relaxations and elastic bands of a clean wall in our DFT code, with starts or steps proposed by the learned potential PET-MAD (140 atoms): 1,630 s on 16 vCPUs (AMD EPYC).", "r²SCAN single points in our DFT code, with a search for lower electronic states (140 atoms): 257 s on 16 vCPUs (AMD EPYC).", "PBEsol relaxation of the unit cell in our DFT code, with starts or steps proposed by the learned potential PET-MAD, and its Berry phases, 2 runs (4 atoms): 18 to 21 s each on 8 vCPUs (AMD EPYC).", "PBEsol relaxations and elastic bands of a clean wall in our DFT code, with starts or steps proposed by the learned potential PET-MAD (140 atoms): 2,105 s on 16 vCPUs (AMD EPYC).", "PBEsol single points in our DFT code, with a search for lower electronic states (140 atoms): 177 s on 16 vCPUs (Intel Xeon)."]}